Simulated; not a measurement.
{"formula": "La6OsI10", "space_group": "P-1", "property": "Bader charges", "method": {"name": "r²SCAN+rVV10, with Bader's analysis of the density", "program": "our DFT code", "known_error": "In our tests on over 100 crystals, our DFT code's and VASP's mean charges of an element differed by 0.01 e in the median, and by about 0.3 e at most, in perchlorates, where our DFT code's match a calculation with all the electrons."}, "notes": ["Sites are numbered by element in the order of the structure's list, and are given only where an element's atoms differ by 0.05 e or more.", "A Bader charge is not an oxidation state: in a salt it's usually smaller, and in an alloy it also counts how the atoms share the space.", "Our own script averages the atoms' charges, and gives any maximum of the density on a bond between two like atoms of a non-metal or metalloid to those atoms.", "The values leave out spin–orbit coupling."], "caution": "The crystal's structure or ground state is in some doubt; see the notes after the results.", "values": {"mean_charges_e": {"La": 1.57, "Os": -2.57, "I": -0.69}, "charges_of_unlike_sites_e": {"La1": 1.44, "La2": 1.63, "La3": 1.64, "I1": -0.69, "I2": -0.68, "I3": -0.7, "I4": -0.65, "I5": -0.71}, "mean_basin_volumes_Å3": {"La": 24.5, "Os": 39.1, "I": 51.5}}, "structure": {"cell": {"a": 8.058, "b": 9.845, "c": 10.115, "alpha": 108.56, "beta": 97.67, "gamma": 105.92}, "sites": [["La", "2i", 0.0271, 0.7239, 0.9186], ["La", "2i", 0.1196, 0.0418, 0.7468], ["La", "2i", 0.3732, 0.144, 0.1804], ["Os", "1a", 0, 0, 0], ["I", "2i", 0.0895, 0.3731, 0.8164], ["I", "2i", 0.1929, 0.7235, 0.6373], ["I", "2i", 0.2763, 0.087, 0.4637], ["I", "2i", 0.368, 0.4765, 0.2796], ["I", "2i", 0.4488, 0.8134, 0.091]], "relaxed_in": "r²SCAN+rVV10", "starting_structure": "a measured one from the Crystallography Open Database"}, "ground_state": {"method": "r²SCAN+rVV10", "program": "our DFT code", "energy_above_hull_meV_per_atom": 0, "magnetic_order": "none"}, "notes_on_the_results": {"notes": ["The remaining notes are on the crystal's structure and ground state.", "In r²SCAN+rVV10, a gap as narrow as this crystal's is often half the real one, or less."]}, "run_times": {"this_property": ["Our DFT code, r²SCAN+rVV10 single point with Bader charges (17 atoms, 60 k-points): 39 s on 16 vCPUs (AMD EPYC)."]}}